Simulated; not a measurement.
{"formula": "Zn3CoFe8O16", "space_group": "P-4m2", "property": "refractive index and optical absorption", "method": {"name": "r²SCAN+U by independent particles, moved to HSE06's gap, without excitons, local fields, phonons or spin–orbit coupling", "program": "dft", "known_error": "We have no test on magnets, and in our tests on 54 other crystals with direct gaps over 1.2 eV, it missed the refractive index measured below the gap by 3% on average."}, "notes": ["In a magnet one shift for all transitions is crude, and those within an ion's own shell, which colour many such crystals, are missing.", "The onsets share the error of HSE06's gap. In our tests on 44 magnetic insulators of 3d metals, HSE06 missed the measured gap, mostly an edge of absorption, by 0.7 eV on average, and was usually too wide.", "The remaining notes are on the crystal's structure and ground state.", "In our tests on oxides, the gap in r²SCAN with a U missed measured ones by 0.5 eV on average, and was about as often too wide as too narrow.", "r²SCAN+U can choose the wrong magnetic order, or give one to a crystal that really has none."], "values": {"refractive_index_at_long_wavelengths": 2.18, "electronic_permittivity": 4.73, "refractive_index_at_589_nm": 2.29, "refractive_index_at_589_nm_by_polarisation": {"across c": 2.28, "along c": 2.3}, "birefringence_at_long_wavelengths": 0.014, "birefringence_at_589_nm": 0.025, "abbe_number": null, "onset_of_direct_absorption_at_1_per_μm_eV": 2.97, "onset_above_band_gap_eV": 0.9, "onset_of_direct_absorption_at_10_per_μm_eV": 3.61, "direct_absorption_at_589_nm_per_μm": 0, "efficiency_of_an_ideal_solar_cell_0.5_μm_thick_by_direct_absorption_percent": 4.9}, "structure": {"cell": {"a": 5.973, "c": 8.458}, "sites": [["Zn", "1a", 0, 0, 0], ["Zn", "2g", 0, 0.5, 0.2492], ["Co", "1c", 0.5, 0.5, 0.5], ["Fe", "4j", 0.2502, 0, 0.375], ["Fe", "4k", 0.2499, 0.5, 0.8746], ["O", "4j", 0.2309, 0, 0.6152], ["O", "4j", 0.2695, 0, 0.1349], ["O", "4k", 0.2305, 0.5, 0.6349], ["O", "4k", 0.27, 0.5, 0.1142]], "relaxed_in": "r²SCAN+U (U = 2.3 eV on Co and 2.5 eV on Fe)", "starting_structure": "a calculated one from the Materials Project"}, "ground_state": {"method": "r²SCAN+U", "program": "dft", "energy_above_hull_meV_per_atom": 3, "magnetic_order": "antiferromagnetic"}, "notes_on_the_results": {"notes": ["Every transition is moved up by 0.79 eV, which makes the least direct gap 2.07 eV, as in HSE06. That is also its band gap. The calculated cell, of 56 atoms, is nearly 4 copies of a smaller one, whose bands it folds together, so the least direct gap here may be an indirect gap of that smaller cell.", "The transition across r²SCAN+U's least direct gap is forbidden or nearly so: its Kane energy 2|p|²/m is under 0.01 eV. The first transition at that point whose mean Kane energy is 1 eV or more lies 2.45 eV higher.", "Direct absorption that is under 1 per μm, but can still matter in a thick piece, begins at the least direct gap of 2.07 eV.", "Some polarisation reaches 1 per μm at 2.69 eV, and at 3.07 eV all of them do, a spread of 0.38 eV. By axis, it is first reached at 3.07 eV across c and 2.69 eV along c. In between, the strongest absorption falls back to 1.3 per μm, at 2.90 eV.", "Up to 9 eV, the mean ε₂, smoothed by 0.1 eV, has a peak of 6.4 at 5.4 eV.", "The mean index rises by 0.1066 from 656 to 486 nm, for an Abbe number of 12.1, which doesn't count, since the crystal absorbs at or near those wavelengths.", "Sunlight (AM1.5G) offers 13.1 mA/cm² above the band gap of 2.07 eV, of which a film 500 nm thick on a mirror, with no reflection at its front, absorbs 3.0. With only the radiative loss of a perfect absorber with that gap, a film's efficiency would be 4.9%."]}, "run_times": {"this_property": ["HSE06 single point with band energies (56 atoms, 9 k-points, bands at 6 k-points, spin-polarised): 2.2 min on 32 vCPUs (AMD EPYC).", "r²SCAN+U single point with independent-particle optics (56 atoms, 100 k-points, 50-point k-mesh for the optics, 509 bands, k·p interpolation between the k-points, spin-polarised): 5.4 min on 16 vCPUs (AMD EPYC).", "r²SCAN+U single point with independent-particle optics (56 atoms, 100 k-points, 1 k-point for the optics, 158 empty bands, spin-polarised): 6.8 min on 16 vCPUs (AMD EPYC).", "Together these used 4.4 vCPU-hours."]}}